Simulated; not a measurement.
{"material": "amorphous SiO₂/largely crystalline HfO₂ with an oxide layer of 50% Ge and 50% V, at 3.6×10¹⁴ cations/cm²", "family": "thinner and thicker dipole layers between amorphous silica and largely crystalline hafnia", "design": {"dopant": "V", "codopant": "Ge", "share": 50, "cations": 4}, "added_cations_1e14_per_cm2": {"Ge": 1.81, "V": 1.81}, "method": "Learned potentials made this structure. NEP89 quenched the two films, and PET-MAD relaxed them, and then, with every mass set to 25 u, melted the middle of the stack at 5000 K, held it at 3200 K for 4.5 ps, cooled it to 1400 K in 9 ps and then to 100 K, and relaxed it. r²SCAN at 500 eV (PAW, Γ point, dipole correction) then relaxed it for up to 12 steps, towards 0.12 eV/Å. Atoms tagged 0 stayed where the potentials put them, and those tagged 2 moved as one body. The undoped stacks' and crystalline oxides' values were calculated beforehand in the DFT code, with the same PAW files. A threshold shift is the vacuum step of a blank, which is the same stack with a layer of HfO₂, less this stack's. The blank's layer has as many cations as this one. What HSE06 adds to the blank is taken from a blank with eight. No cell was tested for whether bonds still join the silica to the hafnia.", "check_against_measurements": "At this dose the method failed its check. With La, Al and Y, mean shifts from the blank were 0.165 V off, where predicting no shift gives 0.166, though the three came out in the measured order. From the stack with no layer, which wasn't the check's zero, they were 0.05 V off. The measured values were interpolated or scaled from other doses, and the other elements and quantities are unchecked at this one. No measured shift was compared for Ge. No measured shift was compared for V.", "limits": "There is no silicon channel, gate metal or fixed charge, and the layer was put at the interface by hand. The potentials have no explicit long-range electrostatics. PET-MAD's energies favour large dipoles more than r²SCAN's do, so it probably exaggerates differences between layers. The slab's free faces can set its gap. The melt's height is fixed by an assumed volume for each oxide, which the added thickness mostly repeats.", "note": "This is one small glass. Its step scatters from glass to glass by 0.6 to 1.2 V, depending on the layer, so only the mean of many is a prediction. A state's shares are as the DFT code divides it among the atoms, and another division would give other shares.", "zero_of_the_shifts": "The blank only adds HfO₂ to HfO₂, which should shift nothing, yet its vacuum step lies 0.21 ± 0.05 V from that of the stack with no layer, for an unknown cause. So the zero of these shifts is unsure by about that much, and those from the blank were mostly more negative than the measured ones. This layer's mean shift is negative from the blank and positive from the stack with no layer, so the calculation doesn't show which way it moves a threshold.", "threshold_shift_of_all_cells_V": {"mean": -0.14, "standard_error": 0.072, "cells": 121, "mean_from_the_stack_with_no_layer": 0.063}, "r2SCAN": {"vacuum_step_hafnia_less_silica_eV": -2.324, "slab_gap_eV": 2.472, "highest_filled_state_shares": {"O": 0.96, "Si": 0.0, "Hf": 0.04, "Ge": 0.0, "V": 0.0}, "lowest_empty_state_shares": {"O": 0.25, "Si": 0.0, "Hf": 0.05, "Ge": 0.0, "V": 0.7}, "threshold_shift_V": 0.078, "largest_force_left_eV_per_angstrom": 0.231, "dopants": {"Ge": {"effective_coordination_number": 3.96, "oxygen_bond_angstrom": 1.745, "share_of_its_oxygens_on_Si": 0.14, "share_of_its_oxygens_on_Hf": 0.71}, "V": {"effective_coordination_number": 3.92, "oxygen_bond_angstrom": 1.754, "share_of_its_oxygens_on_Si": 0.1, "share_of_its_oxygens_on_Hf": 1.0}}, "Si_O_Si_bridges": 45, "oxygens_on_one_Si": 6, "O_O_bonds": 0}, "structure_from_the_learned_potentials": {"cell_angstrom": [10.5, 10.5, 28.0], "elements": "O O O O Si Si O Si Si Si Si O O Si O O O O Si O O O Si O O O Si Si O Si Si Si Si O O O O Si O O O Si O Si O O O O Si O O O O O O Si Si O Si O O O O O Si O O O O Si O O Hf O O O O O O O O O O O O O O Hf O Hf O Hf O O Hf O O O O O Hf Hf O Hf O O O O O Hf O Hf Hf Hf O Hf O Hf O Hf O O O O O O Hf Hf Hf O Hf O O O Hf Hf Hf O O O O Hf Hf O O O O Ge O Ge V O O O O O V", "tags": "1110011010111111010010010010010001010111011110111000001101001110101001011121111211222112221122121211212122222221122212121212111222121121211211121111111111111", "positions_angstrom": [[1.505, 4.158, 11.048], [0.76, 6.148, 14.745], [1.0, 3.63, 13.6], [1.158, 9.436, 7.217], [10.282, 9.322, 8.023], [6.734, 5.786, 12.332], [3.171, 0.324, 12.544], [3.871, 9.848, 6.531], [0.69, 3.191, 12.096], [7.702, 5.45, 6.483], [3.755, 0.25, 9.401], [4.111, 6.887, 10.802], [1.133, 6.789, 10.23], [8.742, 8.069, 12.732], [4.662, 8.606, 12.721], [9.634, 3.552, 11.903], [6.388, 6.367, 6.284], [1.27, 9.244, 11.705], [8.786, 3.986, 8.876], [4.925, 8.612, 6.361], [10.205, 4.658, 9.258], [4.45, 1.598, 8.853], [5.206, 7.167, 7.044], [7.895, 9.424, 12.396], [5.641, 7.363, 8.609], [8.546, 9.056, 5.443], [4.174, 7.104, 12.418], [4.771, 2.083, 7.34], [7.656, 3.997, 5.748], [1.146, 5.183, 9.815], [1.164, 9.407, 5.605], [3.706, 4.853, 7.94], [9.131, 0.048, 5.846], [4.822, 4.949, 9.13], [3.899, 6.18, 7.004], [7.889, 3.434, 10.082], [9.299, 10.493, 7.476], [8.099, 3.184, 11.662], [5.788, 0.418, 12.907], [5.271, 6.047, 12.984], [9.624, 7.906, 7.563], [0.436, 8.19, 10.739], [2.77, 6.89, 13.2], [7.41, 0.379, 12.926], [4.708, 10.107, 10.552], [0.422, 7.996, 5.197], [2.32, 0.566, 10.065], [6.622, 6.146, 10.745], [5.313, 6.34, 9.824], [3.931, 3.467, 7.108], [6.352, 2.299, 7.207], [4.395, 0.877, 6.296], [0.125, 0.099, 5.14], [2.744, 9.601, 5.347], [9.78, 8.266, 13.92], [1.844, 0.294, 11.593], [9.46, 7.758, 5.927], [9.574, 7.679, 11.407], [7.792, 2.586, 6.554], [8.871, 6.288, 5.707], [7.128, 4.219, 12.46], [7.839, 1.636, 12.0], [7.787, 6.788, 13.03], [8.246, 1.367, 5.564], [4.594, 10.122, 12.186], [8.867, 2.793, 7.765], [0.902, 1.569, 11.939], [2.251, 5.004, 8.638], [7.91, 5.144, 8.088], [2.415, 6.248, 14.658], [3.472, 9.816, 8.119], [0.032, 9.252, 9.58], [7.014, 3.278, 15.712], [6.634, 5.53, 15.701], [1.497, 9.48, 22.857], [7.622, 7.574, 17.425], [3.234, 4.893, 14.718], [0.408, 2.859, 19.008], [8.041, 9.291, 19.23], [6.74, 5.981, 22.86], [3.018, 9.404, 19.165], [8.61, 3.617, 14.694], [1.812, 7.729, 21.041], [9.555, 9.484, 22.808], [9.552, 5.989, 22.815], [5.283, 3.016, 14.888], [3.15, 2.616, 19.251], [5.592, 0.732, 22.429], [4.342, 4.239, 20.847], [8.184, 5.985, 21.338], [3.854, 3.984, 17.207], [6.155, 8.044, 18.811], [4.342, 0.732, 20.842], [7.068, 4.234, 21.045], [10.449, 4.243, 15.108], [7.067, 0.733, 21.044], [3.034, 5.902, 19.052], [4.298, 5.992, 22.806], [1.114, 3.991, 16.65], [5.938, 5.94, 18.604], [5.596, 4.233, 22.432], [3.99, 0.678, 18.592], [7.066, 7.734, 21.047], [5.104, 4.039, 18.79], [1.815, 0.732, 21.04], [9.594, 0.733, 20.854], [9.554, 2.483, 22.809], [6.741, 9.484, 22.86], [1.813, 4.236, 21.035], [2.93, 9.481, 21.324], [4.299, 9.484, 22.797], [0.363, 0.756, 18.97], [0.573, 8.329, 15.398], [0.35, 0.731, 22.435], [9.593, 4.236, 20.855], [5.592, 7.733, 22.433], [4.164, 0.455, 16.624], [0.35, 4.232, 22.436], [8.978, 5.144, 16.864], [0.347, 7.73, 22.439], [9.282, 0.748, 17.851], [1.496, 5.978, 22.859], [10.248, 1.666, 15.565], [1.497, 2.485, 22.852], [0.625, 7.739, 17.347], [5.61, 2.086, 18.753], [9.379, 4.258, 18.758], [2.933, 5.983, 21.327], [8.182, 9.483, 21.336], [4.299, 2.484, 22.796], [1.878, 4.169, 18.429], [6.741, 2.483, 22.856], [6.894, 3.983, 17.651], [1.875, 0.83, 17.647], [8.184, 2.483, 21.335], [9.615, 7.847, 18.715], [2.931, 2.485, 21.322], [7.365, 1.463, 16.618], [8.23, 2.543, 19.33], [9.595, 7.73, 20.854], [0.436, 5.514, 18.856], [2.782, 7.654, 18.004], [7.318, 0.876, 18.573], [4.342, 7.732, 20.844], [4.629, 7.924, 17.6], [2.608, 2.171, 15.128], [2.629, 7.322, 15.873], [2.547, 0.66, 15.982], [1.763, 9.885, 15.143], [3.729, 3.447, 15.493], [9.031, 0.651, 15.904], [0.26, 9.338, 19.292], [9.574, 9.549, 16.092], [8.443, 6.044, 19.29], [8.051, 0.595, 14.387], [5.722, 10.044, 18.743], [7.318, 5.814, 17.159]]}, "structure_after_r2SCAN": {"cell_angstrom": [10.5, 10.5, 28.0], "elements": "O O O O Si Si O Si Si Si Si O O Si O O O O Si O O O Si O O O Si Si O Si Si Si Si O O O O Si O O O Si O Si O O O O Si O O O O O O Si Si O Si O O O O O Si O O O O Si O O Hf O O O O O O O O O O O O O O Hf O Hf O Hf O O Hf O O O O O Hf Hf O Hf O O O O O Hf O Hf Hf Hf O Hf O Hf O Hf O O O O O O Hf Hf Hf O Hf O O O Hf Hf Hf O O O O Hf Hf O O O O Ge O Ge V O O O O O V", "tags": "1110011010111111010010010010010001010111011110111000001101001110101001011121111211222112221122121211212122222221122212121212111222121121211211121111111111111", "positions_angstrom": [[1.532, 4.122, 11.057], [0.931, 5.905, 14.933], [1.153, 3.469, 13.637], [1.158, 9.436, 7.217], [10.282, 9.322, 8.023], [6.777, 5.772, 12.343], [3.228, 0.239, 12.57], [3.871, 9.848, 6.531], [0.773, 3.121, 12.119], [7.702, 5.45, 6.483], [3.805, 0.227, 9.408], [4.108, 6.814, 10.872], [1.073, 6.746, 10.287], [8.818, 8.047, 12.853], [4.708, 8.538, 12.727], [9.711, 3.473, 11.973], [6.388, 6.367, 6.284], [1.3, 9.191, 11.723], [8.786, 3.986, 8.876], [4.925, 8.612, 6.361], [10.215, 4.627, 9.266], [4.45, 1.598, 8.853], [5.206, 7.167, 7.044], [8.133, 9.526, 12.866], [5.641, 7.363, 8.609], [8.546, 9.056, 5.443], [4.215, 7.023, 12.496], [4.771, 2.083, 7.34], [7.656, 3.997, 5.748], [1.15, 5.152, 9.829], [1.164, 9.407, 5.605], [3.706, 4.853, 7.94], [9.131, 0.048, 5.846], [4.823, 4.95, 9.129], [3.899, 6.18, 7.004], [7.946, 3.428, 10.12], [9.299, 10.493, 7.476], [8.17, 3.166, 11.694], [5.851, 0.324, 12.975], [5.322, 5.965, 13.028], [9.624, 7.906, 7.563], [0.418, 8.183, 10.748], [2.894, 6.789, 13.428], [7.458, 0.469, 13.104], [4.78, 10.101, 10.565], [0.422, 7.996, 5.197], [2.378, 0.507, 10.096], [6.624, 6.121, 10.756], [5.309, 6.335, 9.838], [3.931, 3.467, 7.108], [6.352, 2.299, 7.207], [4.395, 0.877, 6.296], [0.125, 0.099, 5.14], [2.744, 9.601, 5.347], [9.953, 7.9, 13.96], [1.902, 0.226, 11.614], [9.46, 7.758, 5.927], [9.511, 7.812, 11.418], [7.792, 2.586, 6.554], [8.871, 6.288, 5.707], [7.233, 4.225, 12.501], [7.852, 1.623, 12.039], [7.754, 6.845, 13.035], [8.246, 1.367, 5.564], [4.66, 10.06, 12.2], [8.867, 2.793, 7.765], [0.957, 1.498, 11.945], [2.251, 5.004, 8.638], [7.91, 5.144, 8.088], [2.57, 6.059, 14.856], [3.472, 9.816, 8.119], [0.062, 9.242, 9.577], [7.209, 2.941, 15.7], [6.854, 5.324, 15.852], [1.736, 9.176, 23.074], [7.784, 7.242, 17.697], [3.394, 4.709, 14.909], [0.651, 2.547, 19.199], [8.276, 8.998, 19.466], [6.979, 5.678, 23.076], [3.244, 9.129, 19.387], [8.77, 3.659, 14.776], [2.051, 7.426, 21.257], [9.794, 9.181, 23.024], [9.791, 5.685, 23.031], [5.413, 2.856, 15.0], [3.396, 2.339, 19.45], [5.832, 0.428, 22.645], [4.581, 3.935, 21.064], [8.423, 5.681, 21.554], [4.004, 3.698, 17.391], [6.321, 7.695, 19.044], [4.581, 0.428, 21.059], [7.307, 3.93, 21.261], [10.641, 3.951, 15.231], [7.306, 0.429, 21.26], [3.225, 5.635, 19.26], [4.537, 5.688, 23.022], [1.281, 3.815, 16.863], [6.142, 5.595, 18.848], [5.835, 3.93, 22.648], [4.223, 0.38, 18.792], [7.305, 7.43, 21.263], [5.298, 3.7, 18.954], [2.054, 0.428, 21.257], [9.833, 0.43, 21.07], [9.793, 2.179, 23.025], [6.98, 9.18, 23.076], [2.052, 3.932, 21.251], [3.169, 9.177, 21.54], [4.538, 9.181, 23.014], [0.534, 0.409, 19.141], [0.674, 8.095, 15.471], [0.589, 0.428, 22.652], [9.832, 3.932, 21.072], [5.831, 7.429, 22.649], [4.362, 0.217, 16.81], [0.589, 3.929, 22.652], [9.107, 4.778, 17.12], [0.586, 7.427, 22.655], [9.5, 0.335, 17.936], [1.735, 5.674, 23.075], [10.313, 1.704, 15.765], [1.736, 2.182, 23.068], [0.468, 7.548, 17.354], [5.849, 1.754, 19.018], [9.647, 3.966, 18.976], [3.172, 5.68, 21.543], [8.421, 9.18, 21.553], [4.538, 2.18, 23.013], [2.099, 3.89, 18.609], [6.98, 2.179, 23.072], [6.906, 3.633, 17.655], [2.069, 0.533, 17.856], [8.423, 2.179, 21.551], [9.749, 7.508, 18.926], [3.17, 2.181, 21.538], [7.541, 1.23, 16.884], [8.472, 2.238, 19.512], [9.834, 7.426, 21.07], [0.654, 5.28, 19.052], [2.926, 7.388, 18.226], [7.535, 0.561, 18.788], [4.581, 7.428, 21.061], [4.763, 7.573, 17.869], [2.746, 1.951, 15.349], [2.732, 7.09, 16.129], [2.738, 0.417, 16.182], [1.898, 9.669, 15.359], [3.872, 3.242, 15.661], [9.135, 0.587, 16.035], [0.529, 8.981, 19.449], [9.63, 9.534, 15.77], [8.649, 5.71, 19.525], [7.937, 1.037, 14.565], [5.943, 9.717, 18.894], [7.473, 5.452, 17.341]]}, "run_times": ["melt and quench of 2 cells with the learned potential PET-MAD, 64 runs (157 atoms): 1,964 to 4,456 s each on 4 vCPUs (AMD EPYC, Intel Xeon).", "r²SCAN relaxation, 128 runs (157 atoms): 90 to 927 s each on 16 vCPUs (AMD EPYC, Intel Xeon).", "HSE06 single point, 4 runs (157 atoms): 409 to 701 s each on 16 vCPUs (AMD EPYC)."]}